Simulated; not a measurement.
{"formula": "Tl2MnGeTe4", "space_group": "I-42m", "property": "magnetic ground state among collinear orders", "method": {"name": "r²SCAN+rVV10", "program": "our DFT code", "known_error": "On insulators without a U in our tests, it told rightly whether a magnet has a net moment or is an antiferromagnet in 124 of 135, missed measured ordered moments by 0.4 μB on average, and gave an order to 9 of 22 that really have none. Its competing phases and elements may have used one too. Put on one zero, their energies agreed within 0.13 meV per atom in nine of ten, but about one magnetic run in fifty ended in another state."}, "notes": ["The moments are spins alone, and a site's is that within a sphere whose radius is about 0.4 of its atom's shortest bond.", "The values with spin–orbit coupling rest on a further run, with no atom moved and the spins started along c. All the others leave it out.", "The ground state's two gaps alone don't show whether spin–orbit coupling has inverted the bands.", "Without a U, the gap in r²SCAN+rVV10 of a compound with moments on an open d shell can be several times too narrow.", "With spin–orbit coupling a gap in r²SCAN+rVV10 is usually too narrow, unless the bands are inverted, so it needn't be nearer the real one than the gap without."], "caution": "Some of these results are doubtful; see the notes after them.", "structure": {"cell": {"a": 8.46, "c": 6.931}, "sites": [["Tl", "4c", 0, 0.5, 0], ["Mn", "2a", 0, 0, 0], ["Ge", "2b", 0, 0, 0.5], ["Te", "8i", 0.1711, 0.1711, 0.265]], "relaxed_in": "r²SCAN+rVV10", "starting_structure": "a measured one from the Crystallography Open Database"}, "values": {"magnetic_order": "antiferromagnetic", "kind_of_order_is_decided_in_this_method": true, "net_moment_μB_per_formula_unit": 0.0, "site_moments_μB": {"Mn": [4.37, -4.37]}, "with_spin_orbit": {"sizes_of_spin_moments_μB": {"Mn": 4.36}}, "without_it_on_the_same_k_points": {"sizes_of_spin_moments_μB": {"Mn": 4.37}}, "list_of_orders": [{"order": "the ground state's order (spins opposed in half of the Mn–Mn pairs at 6.92 Å and all at 6.94 Å)", "energy_meV_per_magnetic_atom": -22}, {"order": "spins opposed in all of the Mn–Mn pairs at 6.92 Å and none at 6.94 Å", "energy_meV_per_magnetic_atom": -21}, {"order": "spins opposed in half of the Mn–Mn pairs at 6.92 Å and none at 6.94 Å", "energy_meV_per_magnetic_atom": -13.4}, {"order": "parallel spins", "energy_meV_per_magnetic_atom": 0}]}, "ground_state": {"method": "r²SCAN+rVV10", "program": "our DFT code", "energy_above_hull_meV_per_atom": 0}, "repeats": [{"of": "relaxation and ground state", "report": ["VASP relaxed Tl₂MnGeTe₄ again in r²SCAN+rVV10, from our DFT code's structure but with its own starting spins, with VASP's own PAW files and energies of the elements. Our DFT code's values are in brackets.", "It has space group I-42m, with a = 8.465 Å (8.460 Å), c = 6.953 Å (6.931 Å), and no atom shifted by more than 0.002 Å within the cell.", "Formation energy: −0.338 eV per atom (−0.337).", "Volume: 31.14 Å³ per atom (31.00).", "Gap: 0.55 eV (0.54).", "Net moment: 0.00 μB per formula unit (0.00).", "Largest site moment: 4.38 μB (4.37).", "Magnetism: antiferromagnetic, with no net moment. Spins are opposed in all of the Mn–Mn pairs at 6.92 Å and in none at 6.95 Å. The spins form alternating (100) layers, 4.2 Å apart. The moments within atomic spheres, whose radii are about 0.4 of each atom's shortest bond and so grow with it, are Mn ±4.38 μB.", "This is the lowest state found from four collinear starts. On the structure relaxed from parallel spins, rougher runs with fewer k-points give the states these energies in meV per Mn, by the share of Mn–Mn pairs that are opposed: this order (4/5 at 6.93 Å), −21; 3/5 at 6.93 Å, −19.9; 2/5 at 6.93 Å, −13.4; parallel, 0. With each relaxed and with the full k-points, this state lies 21 meV per Mn below parallel spins."], "run_times": {"this_calculation": ["VASP, r²SCAN+rVV10 single point, 5 runs (spin-polarised, light settings): from 4.1 min (8 atoms, 3×3×3 k-mesh) to 16 min (16 atoms, 32 k-points) on 4 vCPUs, summing to 46 min.", "VASP, r²SCAN+rVV10 single point, 3 runs (spin-polarised): from 3.3 min (8 atoms, 128 k-points) to 7.2 min (16 atoms, 32 k-points, light settings) on 16 vCPUs (AMD EPYC), summing to 17 min.", "The learned potential PET-OMat, finite-difference Hessian to precondition DFT's relaxation, 4 runs: from 12 s to 15 s (both of those: 8 atoms) on 4 vCPUs (AMD EPYC), summing to 51 s.", "VASP, r²SCAN+rVV10 relaxation, 4 runs (spin-polarised): from 10 min (8 atoms, 5×5×5 k-mesh, 3 steps) to 23 min (16 atoms, 48 k-points, 3 steps) on 16 vCPUs, summing to 61 min.", "VASP, r²SCAN+rVV10 single point with band energies (16 atoms, 48 k-points, bands at 65 k-points, spin-polarised): 29 min on 16 vCPUs (Intel Xeon).", "Together these used 32 vCPU-hours."]}}], "notes_on_the_results": {"notes": ["By their coarse meshes of k-points, the list's energies can be several meV off.", "Spins are opposed in half of the Mn–Mn pairs at 6.91 Å and in all at 6.93 Å. The spins form alternating (101) layers, 5.4 Å apart.", "This is the lowest state found from four collinear starts. The list's distances and energies, per Mn, are from rougher runs with fewer k-points, on the structure relaxed from parallel spins. With the two compared states relaxed and with the full k-points, this state lies 22 meV per Mn below parallel spins.", "By our own fit to the orders' energies, the Mn–Mn pairs at 6.92 Å favour opposed spins, yet this order has half of them parallel. So a non-collinear order, which this search leaves out, is likely to be lower.", "In its magnetic order, a distortion shifts atoms by up to 0.02 Å, which is averaged out in the structure that is given."]}}